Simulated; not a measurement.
{"formula": "Ba3MgTa2O9", "space_group": "P-3m1", "property": "the electronic and static permittivities, Born charges and optical vibrations at Γ", "method": {"name": "the dielectric response, starting from the crystal as relaxed in r²SCAN+rVV10", "program": "our DFT code", "run_in": "r²SCAN+rVV10", "as_run": ["Our DFT code calculated the response to a field by perturbation theory in r²SCAN, and the vibrations at Γ from displacements in r²SCAN+rVV10, for the relaxed crystal."], "by_quantity": ["birefringence: r²SCAN, of the electrons alone, at long wavelengths; in size", "electronic permittivity: r²SCAN", "refractive index: r²SCAN, of the electrons alone, at long wavelengths"], "in_general": "Perturbation theory gives the electronic permittivity and, except in most magnets, the Born charges. Where it can't take the ground state's functional, another stands in. Harmonic vibrations give the ions' part. Against measurements, r²SCAN's electronic permittivity was typically 5% off (HSE06's 2%), at worst 31% high or 66% low, and the top frequency 3%. Across 120 crystals, r²SCAN's static permittivity was typically 4% off below 20, and 21% above. Our DFT code gives the electrons' response and force constants. A repeat uses VASP. Our own scripts take slopes where runs give only forces or Berry phases, impose symmetry and sum rules, find the modes, and apply Gonze and Lee's formulas."}, "notes": ["Our DFT code calculated the response to a field by perturbation theory in r²SCAN, and the vibrations at Γ from displacements in r²SCAN+rVV10, for the relaxed crystal."], "values": {"electronic_permittivity": "4.27 (in r²SCAN)", "static_permittivity": 26.1, "refractive_index": "2.065 (in r²SCAN)", "birefringence": "0.023 (in r²SCAN)", "lowest_optical_vibration_at_Γ_in_cm⁻¹": 103, "highest_vibration_at_Γ_without_the_longitudinal_shift_in_cm⁻¹": 822, "highest_vibration_at_Γ_with_the_longitudinal_shift_in_cm⁻¹": 823}, "structure": {"cell": {"a": 5.76, "c": 7.079}, "sites": [["Ba", "1a", 0, 0, 0], ["Ba", "2d", "1/3", "2/3", 0.3364], ["Mg", "1b", 0, 0, 0.5], ["Ta", "2d", "1/3", "2/3", 0.8228], ["O", "3e", 0.5, 0, 0], ["O", "6i", 0.1715, 0.8285, 0.6748]], "relaxed_in": "r²SCAN+rVV10", "starting_structure": "a measured one from the Crystallography Open Database"}, "notes_on_the_results": {"notes": ["Electronic permittivity ε∞, with the ions held: 4.30 in the plane of a and b and 4.20 along c, with a mean of 4.27. Well below the gap and above the vibrations, the mean gives a refractive index of 2.065, and the birefringence is 0.023, with the lower index for a field along c.", "Born charges in e, as means over directions: Ba1 +2.74 (principal values +2.17, +3.02 and +3.02), Ba2 +2.79, Mg +2.75, Ta +6.34, O1 −2.87 (principal values −4.91, −1.89 and −1.82), O2 −2.52 (principal values −3.53, −2.02 and −2.01).", "Static permittivity, with the ions free and the cell held: 28.2 in the plane of a and b and 21.8 along c, with a mean of 26.1. Of the 21.8 that the ions add to the mean, 10.9 comes from the vibration at 219 cm⁻¹ (kinetic energy 76% O and 23% Ta), 3.41 from that at 275 cm⁻¹ (69% O and 21% Ta) and 2.98 from that at 139 cm⁻¹ (62% Ba, 24% Ta and 13% O). The lowest vibration that adds 0.1 or more is at 103 cm⁻¹ (92% Ba), and adds 0.13. The polar vibrations' mean frequency, weighted by what each adds and taken over inverse squares, is 196 cm⁻¹.", "Optical vibrations at Γ, without the longitudinal shift, run from 103 to 822 cm⁻¹, and number 42. The lowest one's kinetic energy is 92% Ba, and the highest one's 99% O. With the field that a long polar wave brings, the highest frequency in any direction is 823 cm⁻¹."]}, "run_times": {"this_calculation": ["Our DFT code, r²SCAN+rVV10 finite-difference Γ-point phonons with their ground state (15 atoms, 4×4×4 k-mesh): 4.6 min on 16 vCPUs (AMD EPYC).", "Our DFT code, r²SCAN DFPT permittivity and Born charges with their ground state (15 atoms, 4×4×4 k-mesh, 4×4×4 k-mesh for the field's response in a reduced basis): 45 s on 16 vCPUs (AMD EPYC).", "Together these used 86 vCPU-minutes."]}}